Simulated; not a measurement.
{"formula": "Fe2V4O13", "space_group": "P2_1/c", "property": "Bader charges", "method": {"name": "r²SCAN+U (U = 2.5 eV on Fe and 1 eV on V), with Bader's analysis of the density", "program": "our DFT code", "known_error": "In our tests on over 100 crystals, our DFT code's and VASP's mean charges of an element differed by 0.01 e in the median, and by about 0.3 e at most, in perchlorates, where our DFT code's match a calculation with all the electrons."}, "notes": ["Sites are numbered by element in the order of the structure's list, and are given only where an element's atoms differ by 0.05 e or more.", "A Bader charge is not an oxidation state: in a salt it's usually smaller, and in an alloy it also counts how the atoms share the space.", "Our own script averages the atoms' charges, and gives any maximum of the density on a bond between two like atoms of a non-metal or metalloid to those atoms.", "The remaining notes are on the crystal's structure and ground state.", "In our tests on oxides, the gap in r²SCAN with a U missed measured ones by 0.5 eV on average, and was about as often too wide as too narrow.", "r²SCAN+U can choose the wrong magnetic order, or give one to a crystal that really has none."], "caution": "The crystal's structure or ground state is in some doubt; see the notes after the results.", "structure": {"cell": {"a": 8.383, "b": 9.401, "c": 14.679, "beta": 103.32}, "sites": [["Fe", "4e", 0.0645, -0.0033, 0.2462], ["Fe", "4e", 0.4515, -0.0013, 0.2686], ["V", "4e", 0.11, 0.7707, 0.9213], ["V", "4e", 0.2071, 0.7137, 0.1557], ["V", "4e", 0.2838, 0.209, 0.8414], ["V", "4e", 0.4952, 0.2143, 0.0778], ["O", "4e", 0.033, 0.1146, 0.1303], ["O", "4e", 0.0919, 0.6194, 0.8622], ["O", "4e", 0.0961, 0.141, 0.8234], ["O", "4e", 0.1011, 0.6115, 0.213], ["O", "4e", 0.0979, 0.7369, 0.0378], ["O", "4e", 0.248, 0.6209, 0.7112], ["O", "4e", 0.2658, 0.1134, 0.3044], ["O", "4e", 0.3048, 0.6541, 0.4236], ["O", "4e", 0.3737, 0.2977, 0.4632], ["O", "4e", 0.388, 0.6371, 0.16], ["O", "4e", 0.3934, 0.1178, 0.7803], ["O", "4e", 0.4238, 0.1123, 0.1512], ["O", "4e", 0.489, 0.6193, 0.8838]], "relaxed_in": "r²SCAN+U (U = 2.5 eV on Fe and 1 eV on V)", "starting_structure": "a calculated one from the Materials Project"}, "values": {"mean_charges_e": {"Fe": 2.04, "V": 2.32, "O": -1.03}, "charges_of_unlike_sites_e": {"O1": -0.97, "O2": -0.98, "O3": -1.0, "O4": -1.01, "O5": -1.06, "O6": -1.13, "O7": -1.13, "O8": -1.06, "O9": -1.07, "O10": -1.01, "O11": -1.0, "O12": -0.98, "O13": -0.98}, "mean_basin_volumes_Å3": {"Fe": 7.5, "V": 7.7, "O": 16.5}}, "ground_state": {"method": "r²SCAN+U", "program": "our DFT code", "energy_above_hull_meV_per_atom": 0, "magnetic_order": "antiferromagnetic"}, "notes_on_the_results": {"notes": ["The basins leave out 7% of the cell, where the density is under 0.001 electrons per bohr³.", "The remaining notes are on the crystal's structure and ground state.", "The crystal's relaxation moved far from the starting structure."]}, "run_times": {"this_property": ["Our DFT code, r²SCAN+U single point with Bader charges (76 atoms, 36 k-points, spin-polarised): 9.9 min on 16 vCPUs (AMD EPYC)."]}}